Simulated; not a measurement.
{"formula": "SrGeO3", "space_group": "R-3", "property": "relaxed structure and formation energy", "method": {"name": "r²SCAN", "program": "dft", "known_error": "On oxides and halides in our tests, it missed measured formation enthalpies by 0.07 eV per atom and volumes by 1% on average. Its competing phases and elements may have used any of our builds. Put on one zero, their energies agreed within 0.13 meV per atom in nine of ten, but about one magnetic run in fifty ended in another state."}, "notes": ["A learned potential took the relaxation's first steps, and DFT finished it. No distortion of lower symmetry was looked for, except any that an order of spins or orbitals brings, so the crystal may be unstable against one.", "The hull is built from a list of measured and predicted phases of these elements, in the same method. Most of those were relaxed by a learned potential and then loosely by DFT, which in a few left the potential's cell as it was.", "The formation energy is relative to fcc Sr (ferromagnetic in r²SCAN, unlike the real metal; the moments lower that metal by about 8 meV per Sr atom), diamond Ge and O₂ molecules.", "The gap in r²SCAN is typically 20 to 30% too narrow, by our tests."], "structure": {"cell": {"a": 5.238, "c": 16.113}, "sites": [["Sr", "6c", 0, 0, 0.1305], ["Ge", "6c", 0, 0, 0.3384], ["O", "18f", 0.0065, 0.4141, 0.9316]], "relaxed_in": "r²SCAN", "before_relaxation": {"source": "a calculated one from the Open Quantum Materials Database", "space_group": "R-3", "cell": {"a": 5.271, "c": 16.052}, "sites": [["Sr", "6c", 0, 0, 0.1305], ["Ge", "6c", 0, 0, 0.3388], ["O", "18f", 0.0068, 0.4134, 0.9306]]}}, "values": {"formation_energy_eV_per_atom": -2.354, "energy_above_hull_meV_per_atom": 167, "cohesive_energy_eV_per_atom": 5.19, "band_gap_eV": 4.26, "gap_is_direct": false, "least_direct_gap_eV": 4.63, "density_g_per_cm3": 5.42, "volume_Å3_per_atom": 12.76, "magnetic_order": "none", "dimensions_of_bonding": 3, "is_polar": false, "nearest_neighbours_Å": {"Ge–O": 1.91, "Sr–O": 2.37}, "neighbours": {"Sr": "6 O (3 at 2.37 and 3 at 2.67 Å) [3 more O at 3.24 Å]", "Ge": "6 O (3 at 1.91 and 3 at 1.95 Å)", "O": "2 Ge at 1.91 and 1.95 Å (103° apart) and 2 Sr at 2.37 and 2.67 Å"}, "shortest_distances_of_other_pairs_Å": {"Ge–Ge": 3.03, "Sr–Sr": 3.24, "Sr–Ge": 3.35}, "lowest_mixture_of_other_formulas": [{"formula": "SrGe2O5", "space_group": "C2/c", "share_of_atoms": 0.533, "formation_energy_eV_per_atom": -2.251, "structure_is_by_analogy": true}, {"formula": "Sr2GeO4", "space_group": "Pna2_1", "share_of_atoms": 0.467, "formation_energy_eV_per_atom": -2.746, "structure_is_from": "the Materials Project"}], "energy_above_that_mixture_meV_per_atom": 128}, "measured": ["Measured on SrGeO3 (cubic perovskite, Pm-3m): band gap 2.7 eV.", "Measured on SrGeO3 (triclinic, P-1): density 4.47 g/cm³ (direct density measurement).", "Measured on SrGeO3 (cubic perovskite, Pm-3m): smallest direct gap 3.5 eV.", "Measured on SrGeO3 (C2/c): volume 15.91 Å³/atom (293 K, diffraction)."], "notes_on_the_results": {"notes": ["Through its 6 O, Sr shares a face with 1 Ge, edges with 3 Sr, and corners with 9 Ge. Through its 6 O, Ge shares a face with 1 Sr, edges with 3 Ge, and corners with 9 Sr.", "The crystal lies 167 meV per atom above another structure of this formula, a measured one (COD 1530475) in space group P-1. That structure has a formation energy of −2.521 eV per atom and 15.1 Å³ per atom, and is listed with 60 atoms in its primitive cell. On its own mesh of k-points, that structure's gap is 4.1 eV in r²SCAN.", "No moments survive from a start with parallel spins.", "The band gap is indirect, from a point near k = (0.25, −0.17, 0.95) to Γ. The least direct gap lies at a point near k = (0.04, 0.01, 0). Here k is in the reciprocal axes of the conventional cell."]}, "run_times": {"relaxation_and_ground_state": ["The learned potential PET-MAD, first guess at the structure, which DFT may not use (10 atoms): 11 s on 4 vCPUs (AMD EPYC).", "r²SCAN single point, 2 runs (10 atoms): 12 s (81 k-points, spin-polarised) and 12 s (320 k-points) on 4 vCPUs (Intel Xeon).", "r²SCAN relaxation (10 atoms, 81 k-points, 5 steps): 11 s on 4 vCPUs (Intel Xeon).", "r²SCAN single point with band energies, 3 runs (10 atoms, 81 k-points): from 9 s (bands at 15 k-points) to 14 s (bands at 91 k-points) on 4 vCPUs (Intel Xeon), summing to 33 s.", "Together these used 5.3 vCPU-minutes."]}}